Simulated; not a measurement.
{"formula": "Sr2Al2O5", "space_group": "Ima2", "property": "point defect", "of": {"defect": "O vacancy", "site": ["O", "8c", 0.0072, 0.7478, 0.2474]}, "method": {"name": "r²SCAN supercell at one k-point, searched from several starting structures in PBEsol, corrected for its size, and set against HSE06's band edges", "program": "VASP 6.6.1, with our DFT code for the band edges and the permittivity, and pydefect 0.10.1 for the correction", "known_error": "Seven anion vacancies' levels were 0.6 eV from measured ones on average; formation energies were 0.5 eV off for Schottky and Frenkel pairs, nearly all in halides, and a like calculation of neutral oxygen vacancies was 0.8 eV off."}, "notes": ["The remaining notes are on the crystal's structure and ground state.", "The gap in r²SCAN is typically 20 to 30% too narrow, by our tests."], "caution": "Some of these results are doubtful; see the notes after them.", "structure": {"cell": {"a": 14.867, "b": 5.547, "c": 5.423}, "sites": [["Sr", "8c", 0.1116, 0.0122, 0], ["Al", "4a", 0, 0, 0.4963], ["Al", "4b", 0.25, 0.572, 0.0237], ["O", "4b", 0.25, 0.6739, 0.33], ["O", "8c", 0.0072, 0.7478, 0.2474], ["O", "8c", 0.1414, 0.0489, 0.4858]], "relaxed_in": "r²SCAN", "starting_structure": "a calculated one from the Alexandria database"}, "values": {"host_band_gap_eV": 4.57, "stable_charges": [2, 1, 0], "further_charges_may_be_stable": true, "transition_levels": [{"charges": "+2/+1", "above_valence_band_eV": 3.05, "below_conduction_band_eV": 1.52}, {"charges": "+1/0", "above_valence_band_eV": 3.77, "below_conduction_band_eV": 0.8}], "formation_energy_with_fermi_level_at_valence_band_top_eV": {"+2": -5.13, "+1": -2.08, "0": 1.69}, "formation_energy_with_fermi_level_in_mid_gap_eV": -0.56, "growth_for_these_energies": {"favours_the_defect": "most", "chemical_potentials_from_elements_at_0_K_eV": {"O": -5.2}, "in_equilibrium_with": ["the phases into which the crystal would decompose, in its place", "solid Sr₃Al₄O₉ (structure by analogy)", "solid Sr₁₀Al₆O₁₉ from the Materials Project", "solid Sr₆Al₇O₁₆ (structure by analogy)"]}, "opposite_growth": {"chemical_potentials_from_elements_at_0_K_eV": {"O": -1.1}, "in_equilibrium_with": ["the phases into which the crystal would decompose, in its place", "O₂ gas at 1000 K and 1 bar"], "adds_to_formation_energy_eV": 4.1}, "unpaired_electrons": {"+2": 0, "+1": 1, "0": 0}, "capture_of_a_carrier": {"charge_before": 1, "captures": "hole", "zero_phonon_line_eV": 3.05, "relaxation_energy_eV": 1.36, "mean_phonon_energy_meV": 61, "huang_rhys_factor": 22.4, "classical_barrier_to_nonradiative_capture_eV": 0.53, "emission_peak_if_radiative_eV": 1.7, "emission_width_at_300_K_eV": 0.74}}, "ground_state": {"method": "r²SCAN", "program": "our DFT code", "energy_above_hull_meV_per_atom": 52, "magnetic_order": "none"}, "notes_on_the_results": {"notes": ["Charges from +2 to 0 were calculated, in a supercell of 90 atoms whose images lie 11.4 Å apart. There, at one mean-value k-point, away from Γ, VASP relaxed eight defect structures with PBEsol, and then, with r²SCAN, the best at each charge that the defect held. A relaxation stops, often at its first step in the second functional, once it is predicted to gain under 4 meV more in the first or 8 meV in the second, and that gain is counted. One that runs out of steps may have up to 50 meV left. The size correction (after Kumagai and Oba) uses a static permittivity of 11 to 21 by axis. Of three sites it is on the one that is lowest at a charge of +2, by 1.34 and 2.33 eV in PBEsol. Its other charges were started only there, and on another site its levels may differ.", "Aligned by the mean electrostatic potential, HSE06's valence-band top lies 0.83 eV below r²SCAN's, and its conduction-band bottom 0.19 eV above r²SCAN's, whose gap is 3.55 eV with the supercell's settings. Unless it is said below, a deep level stays put while those edges move, so its depth changes by that edge's shift.", "At a charge of +2, its 2 nearest Al (at first 1.94 Å away) move about 0.3 Å outwards. At a charge of +1, with one unpaired electron, its 2 nearest Al (at first 1.94 Å away) move about 0.2 Å outwards. At a charge of 0, its 2 nearest Al (at first 1.94 Å away) move about 0.1 Å outwards.", "These energies put the crystal 52 meV per atom above its competing phases of other formulas, so it is taken as level with them, which narrows the chemical potentials' range or fixes them.", "At a charge of +1 the defect can capture a hole from the valence-band top, which frees 3.05 eV. The atoms then move, by 2.3 amu^½ Å in mass-weighted distance, and give 1.36 eV to phonons, so the emission peaks at 1.70 eV. Of that relaxation, 0.45 eV is the correction for the cell's size, mostly for the ions' polarisation beyond it. The motion and its forces are only those within the cell. By the forces that set off that motion, the phonons' mean energy is 61 meV, and so the Huang–Rhys factor is 22. That makes the band 0.67 eV wide at half its height in the cold, and 0.74 eV at 300 K. The two states' parabolas cross 0.53 eV up, which is the classical barrier to capture without light. Any error in HSE06's gap passes into these energies. Stiff modes rule the phonons' mean energy, so the Huang–Rhys factor is a lower bound. The hole is taken from its band's edge, though by this method it first traps itself in this crystal, by 0.48 eV, which would lower the zero-phonon line by as much. In our tests in GaN, this method's emission peaks were 0.15 to 0.9 eV too low.", "No run was made at a negative charge, since the search stops where PBEsol shows no level of the defect's own for more electrons, so such a state isn't ruled out.", "O₂ is taken as no richer than at 1000 K and 1 bar, and all else is at 0 K. With the Fermi level less than 2.57 eV above the valence-band top its energy is below zero, so it would form until it had pushed the Fermi level back. No growth is in equilibrium with so unstable a crystal. Its own atoms' chemical potentials are on average 0.05 eV higher than those that are used, and one element's may be many times that, which would shift the formation energies, but not the levels.", "HSE06 often makes so wide a gap too narrow, by a few tenths of an eV or, in the widest, by over 2 eV, so levels may lie further from one edge or both than is given, and one just inside the true gap may be missed. The edges' error also passes into the formation energies of charged states, and of those with a shallow or localised carrier."]}, "run_times": {"this_property": ["Our DFT code, r²SCAN single point (18 atoms, 36 k-points): 7 s on 4 vCPUs (AMD EPYC 9R45).", "Our DFT code, HSE06 single point (18 atoms, 32 k-points): 43 s on 16 vCPUs (Intel Xeon).", "Our DFT code, r²SCAN single point with band energies (18 atoms, 128 k-points, bands at 4 k-points): 37 s on 4 vCPUs (Intel Xeon Platinum 8259CL).", "Our DFT code, r²SCAN DFPT Γ-point phonons, permittivity and Born charges with their ground state (18 atoms, 36 k-points, further k-points of its own for the field's response): 77 s on 4 vCPUs (AMD EPYC).", "pydefect, finite-size charge corrections, 9 runs: 2 to 4 s each on 4 vCPUs (AMD EPYC), summing to 25 s.", "Its runs, timed or not, include those on the perfect crystal, and any on an element, but not those behind its hull of competing phases."]}}